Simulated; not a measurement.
{"formula": "LaMg10Ag2", "space_group": "Fmmm", "property": "plasma frequency and Fermi velocity", "method": {"name": "r²SCAN", "program": "The DFT code and BoltzTraP2 26.3.1", "known_error": "In our tests on 28 metals, its plasma frequencies missed the measured ones by 13% in the median and were mostly too high, most of all in the magnets Fe and FeSn, at 1.7 and 2.6 times the measured."}, "notes": ["BoltzTraP2 interpolated the bands from 6141 irreducible k-points. The sums over the Fermi surface are at 300 K, without spin–orbit coupling. The plasma frequency is Drude's, unscreened. All electrons are taken to have one mean free path λ, which isn't calculated. Correlations that make electrons heavier are left out."], "values": {"plasma_frequency_eV": 3.98, "rms_fermi_velocity_1e5_m_per_s": 5.4, "resistivity_times_mean_free_path_1e-16_ohm_m2": 18.4, "lowest_plasma_frequency_eV": 3.66, "highest_plasma_frequency_eV": 4.54, "resistivity_times_mean_free_path_along_best_axis_1e-16_ohm_m2": 15.8, "resistivity_times_mean_free_path_along_worst_axis_1e-16_ohm_m2": 20.1}, "structure": {"cell": {"a": 5.704, "b": 14.333, "c": 14.404}, "sites": [["La", "4a", 0, 0, 0], ["Mg", "8e", 0.25, 0.25, 0], ["Mg", "16m", 0, 0.1037, 0.3875], ["Mg", "16m", 0, 0.1687, 0.1803], ["Ag", "8d", 0.25, 0, 0.25]], "relaxed_in": "r²SCAN", "starting_structure": "a calculated one from the Alexandria database"}, "ground_state": {"method": "r²SCAN", "program": "dft", "energy_above_hull_meV_per_atom": 9, "magnetic_order": "none"}, "notes_on_the_results": {"notes": ["The plasma frequency is 4.54 eV along a, 3.67 along b and 3.66 along c, with a root mean square of 3.98. On their own k-mesh, these sums have 0.47 states per eV and atom at the Fermi level.", "The resistivity times λ is 15.8 × 10⁻¹⁶ Ω m² along a, 20.0 along b and 20.1 along c, with a harmonic mean of 18.4."]}, "run_times": {"this_property": ["r²SCAN single point with band energies, 15 runs (13 atoms, 160 k-points): from 10 s (bands at 57 k-points) to 64 s (bands at 1,535 k-points) on 16 vCPUs (AMD EPYC), summing to 8.1 min.", "BoltzTraP2, band interpolation and Boltzmann transport, 5 runs (13 atoms, 7 bands): from 5 s (136 irreducible k-points) to 28 s (2,178 irreducible k-points) on 4 vCPUs (AMD EPYC), summing to 52 s.", "BoltzTraP2, band interpolation and Boltzmann transport (13 atoms, 7 bands, 6,141 irreducible k-points): 1.9 min on 32 vCPUs (Intel Xeon).", "Together these used 3.2 vCPU-hours."]}}